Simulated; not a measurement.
{"formula": "Ca2(O2)Br3", "space_group": "C2/m", "property": "band gap", "method": {"name": "HSE06, without phonons or spin–orbit coupling", "program": "dft", "known_error": "We have no test on such magnets, and in our tests on 44 magnetic insulators of 3d metals HSE06 missed the measured gap by 0.7 eV on average."}, "notes": ["Whether the gap is direct is judged in the zone of the magnetic cell, which is twice as large as the crystal's primitive cell and folds its bands.", "The remaining notes are on the crystal's structure and ground state.", "r²SCAN+rVV10 can choose the wrong magnetic order, or give one to a crystal that really has none."], "structure": {"cell": {"a": 12.901, "b": 4.291, "c": 5.929, "beta": 93.4}, "sites": [["Ca", "4i", 0.3739, 0, 0.7276], ["O", "4g", 0, 0.3437, 0], ["Br", "2c", 0, 0, 0.5], ["Br", "4i", 0.2758, 0, 0.2475]], "relaxed_in": "r²SCAN+rVV10", "starting_structure": "a calculated one from the Alexandria database"}, "values": {"band_gap_eV": 3.16, "gap_type": "indirect", "least_direct_gap_eV": 3.25, "sizes_of_the_largest_moments_within_atomic_spheres_μB": {"O": 0.33}}, "ground_state": {"method": "r²SCAN+rVV10", "program": "dft", "energy_above_hull_meV_per_atom": 53, "band_gap_eV": 1.76, "magnetic_order": "antiferromagnetic"}, "notes_on_the_results": {"notes": ["The remaining notes are on the crystal's structure and ground state.", "The crystal's relaxation began in space group P-1 with 7 atoms in the primitive cell, and ended within 0.03 Å of the higher symmetry of space group C2/m."]}, "run_times": {"this_property": ["HSE06 single point with band energies (14 atoms, 30 k-points, bands at 8 k-points, spin-polarised): 52 s on 16 vCPUs (AMD EPYC)."]}}